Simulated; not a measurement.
{"formula": "Ir", "space_group": "Fm-3m", "property": "dilute substitutional solute", "of": {"solute": "Ag"}, "method": {"name": "r²SCAN supercell, relaxed in a fixed cell and corrected for its strain", "program": "dft", "known_error": "In pure non-magnetic metals, plain r²SCAN missed 22 measured heats of solution by 0.13 eV on average and up to 0.5, 32 changes of volume by 0.6 Å³ and up to 3.8, with transition metals' the worst, and 18 bindings with a vacancy by 0.07 eV and up to 0.2, and all three heats at saturation were 0.3 to 0.7 eV too high."}, "notes": ["One atom of Ag took the place of one of Ir in a supercell of 48 atoms that repeats every 9.4 Å, and the atoms were relaxed in the fixed cell.", "No site between the atoms was calculated. Each relaxation kept its starting symmetry, so a lower form with less would have been missed. Zero-point motion and the entropy of vibrations are left out.", "The values leave out spin–orbit coupling."], "caution": "The crystal's structure or ground state is in some doubt; see the notes after the results.", "values": {"replaces": "Ir", "heat_of_solution_from_its_element_eV": 1.55, "heat_of_solution_at_saturation_eV": 1.55, "change_of_volume_Å3_per_solute_atom": 2.3, "strongest_binding_with_a_neighbouring_vacancy_eV": 0.08}, "structure": {"cell": {"a": 3.844}, "sites": [["Ir", "4a", 0, 0, 0]], "relaxed_in": "r²SCAN", "starting_structure": "a measured one from the Crystallography Open Database"}, "ground_state": {"method": "r²SCAN", "program": "dft", "energy_above_hull_meV_per_atom": 0, "magnetic_order": "none"}, "notes_on_the_results": {"notes": ["Its heat of solution is 1.55 eV, counted from fcc Ag (space group Fm-3m). None of the compounds of Ag that were calculated would form first, so the heat at saturation is the same. The higher that is, the less dissolves.", "Relaxing moves the nearest atoms: 12 Ir by 0.04 Å outwards on average. By the cell's stress and the host's bulk modulus, each atom of Ag would swell the crystal by 2.3 Å³, or 16% of a mean atom's volume. The Ag has next to no moment.", "Its binding energy with a vacancy of Ir at 2.72 Å is 0.08 eV, so they attract. There the Ag moves 0.12 Å towards the empty site. That is counted from the solute and the vacancy in cells of their own, with every cell corrected for its strain.", "The remaining notes are on the crystal's structure and ground state.", "Learned potentials relaxed some other structures of this formula and put them higher, and DFT didn't calculate them, so one may still be lower."]}, "run_times": {"this_property": ["Choice of a supercell: 4 s on 16 vCPUs (AMD EPYC).", "r²SCAN single point, 3 runs (1 atom, 10,368 k-points): 27 to 28 s each on 4 vCPUs (AMD EPYC), summing to 82 s.", "r²SCAN single point, 7 runs: from 52 s (48 atoms, 3×3×3 k-mesh, spin-polarised) to 7.8 min (47 atoms, 6×6×6 k-mesh) on 16 vCPUs (AMD EPYC), summing to 19 min.", "r²SCAN relaxation in a fixed cell, 6 runs (3×3×3 k-mesh): from 30 s to 69 s (both of those: 47 atoms, 5 steps) on 16 vCPUs (AMD EPYC), summing to 4.5 min.", "Together these used 6.3 vCPU-hours.", "Its runs, timed or not, include those on the perfect crystal, but not any shared ones behind its elements' energies and its competing phases."]}}